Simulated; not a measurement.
{"formula": "RbAg2BiCl6", "space_group": "R3", "property": "spin–orbit splittings at the band edges", "method": {"name": "r²SCAN with spin–orbit coupling", "program": "dft", "known_error": "In our tests on 11 semiconductors with no atom heavier than tellurium, r²SCAN's split-off energies were typically 5% under the measured ones (in Carrier and Wei, arXiv:cond-mat/0403409), while its gaps are usually too narrow, and its spin splittings have had only one test against measurement (Sakano et al., arXiv:1205.3005)."}, "notes": ["The bands, and so the gap, were made self-consistent with spin–orbit coupling, with no atom moved.", "Coordinates of k are in the reciprocal axes of the conventional cell.", "The remaining notes are on the crystal's structure and ground state.", "r²SCAN+rVV10 puts Cu's and Ag's filled d levels too high, so such a compound's gap is typically 1 to 2 eV too narrow, and can close.", "With spin–orbit coupling a gap in r²SCAN+rVV10 is usually too narrow, so it needn't be nearer the real one than the gap without."], "values": {"r²SCAN_gap_without_the_coupling_eV": 2.94, "r²SCAN_gap_with_the_coupling_eV": 2.04, "valence_top_at": "near k = (0, 0.47, 0.9)", "conduction_bottom_at": "near k = (0, 0, 0.75)", "valence_spin_splitting_meV": 5, "valence_spin_splitting_coefficient_α_eV_Å": 0.17, "conduction_spin_splitting_meV": 47}, "structure": {"cell": {"a": 7.123, "c": 19.002}, "sites": [["Rb", "3a", 0, 0, 0], ["Ag", "3a", 0, 0, 0.2035], ["Ag", "3a", 0, 0, 0.7295], ["Bi", "3a", 0, 0, 0.5316], ["Cl", "9b", 0.0113, 0.3338, 0.7951], ["Cl", "9b", 0.1047, 0.7582, 0.2899]], "relaxed_in": "r²SCAN+rVV10", "starting_structure": "a calculated one from the Alexandria database"}, "ground_state": {"method": "r²SCAN+rVV10", "program": "dft", "energy_above_hull_meV_per_atom": 37, "magnetic_order": "none"}, "notes_on_the_results": {"notes": ["Without the coupling, neither edge is a threefold level that lies clear of the other bands, so no split-off energy is given.", "Spins at the valence edge: the band's two branches lie 5.0 meV apart. The edge lies 0.043 Å⁻¹ from the zone-boundary point k = (0, 0.5, 1), where time reversal makes them meet, and 1.5 meV higher than the band there. Near that point they part by 2αk, with a linear coefficient α of 0.17 eV Å roughly along [0 3 −2], 0.07 roughly along [3 1 0], and next to nothing at right angles to both. The edge's offset is partly in a direction with less splitting, and parts the levels only as 0.014 Å⁻¹ would at the largest α. The spins mix Rashba's pattern with a radial one. Their component along any one axis makes up at most 87% of their squared length, with each direction of k weighted by its splitting squared. The points that are equivalent to it, or nearly, have other axes, and over them all the share is 53%. Rashba's pattern makes up 41% of the spins' squared length, with the same weights.", "Spins at the conduction edge: the band's two branches lie 47 meV apart, with their spins along [0 0 1]. The edge is a valley away from the k-points at which time reversal makes them meet, so it has no linear coefficient. Of such points the band comes nearest to the edge at the zone-boundary point k = (0, 0, 1.5), 23 meV higher, near which its branches part by 2αk, with α of 0.15 eV Å in every direction."]}, "run_times": {"this_property": ["r²SCAN single point, 2 runs (10 atoms): 12 s (50 k-points) and 23 s (162 k-points) on 4 vCPUs (Intel Xeon).", "r²SCAN single point with band energies, 3 runs (10 atoms, 50 k-points): from 12 s (bands at 7 k-points) to 23 s (bands at 41 k-points) on 4 vCPUs (Intel Xeon), summing to 48 s.", "r²SCAN+SOC single point with band energies (10 atoms, 50 k-points, with a search for the band edges over many further k-points): 48 s on 16 vCPUs (Intel Xeon).", "Together these used 18 vCPU-minutes."]}}